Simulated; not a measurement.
{"formula": "Sr2NiPt4Ge3", "space_group": "P-4m2", "property": "orbital make-up of the electronic states", "method": {"name": "r²SCAN, with Löwdin's projections of the states", "program": "our DFT code", "known_error": "In our tests on 61 crystals, our DFT code and VASP agreed within 0.05 eV on a centre and 1 point on a share nine times in ten, but another choice of orbitals often changes a share by 10 to 60% of itself, and typically moves a centre by 0.1 eV, or by 0.3 for an early metal's d and 0.7 for a metal's p."}, "notes": ["Our DFT code projects the states on free atoms' orbitals, made orthogonal by Löwdin's method, and our own script averages over energy, so counts and shares are approximate.", "A shell's centre is the mean energy of the middle 80% of its filled states, over all its element's atoms, and its marks are the means around their 10% and 90% points. Its count includes its share of the bonds, so a formally empty shell has one too.", "Energies are from the Fermi level, and states are counted down to −12 eV, or −17 for Ge 4s and Ge 4p. A shell may have gaps between its marks, so its centre is a mean and needn't be a level. Weight in a distant band can pull a mark far out, and the centre too.", "Densities of states are of both spins, and are converged to about 5%, except beside narrow peaks and in dips. Those at the Fermi level are averaged over about 0.1 eV, so beside a steep edge they take in its tail.", "The rest of the states lies in shells that aren't named, such as most elements' outer s, or in no orbital, as between the atoms. Most metals' empty p shells aren't projected on, so their neighbours' counts and shares take in part of that weight.", "The empty d shell of Sr is projected on for the shares, and not for the counts.", "The d shell of Sr is wide enough to take in part of the neighbours' states, so its weight at the Fermi level can be too high.", "These states are calculated without spin–orbit coupling, which would split Pt 5d.", "The remaining notes are on the crystal's structure and ground state.", "r²SCAN can give a metal moments that are too large, or that the real one lacks, and can choose the wrong order."], "caution": "The crystal's structure or ground state is in some doubt; see the notes after the results.", "structure": {"cell": {"a": 4.347, "c": 10.149}, "sites": [["Sr", "2g", 0, 0.5, 0.2429], ["Ni", "1a", 0, 0, 0], ["Pt", "1c", 0.5, 0.5, 0.5], ["Pt", "1d", 0, 0, 0.5], ["Pt", "2g", 0, 0.5, 0.8744], ["Ge", "1b", 0.5, 0.5, 0], ["Ge", "2g", 0, 0.5, 0.6295]], "relaxed_in": "r²SCAN", "starting_structure": "a calculated one from the Alexandria database"}, "values": {"filled_shells": {"Ni 3d": {"electrons_per_atom": 8.8, "centre_eV": -1.63, "lower_mark_eV": -3.8, "upper_mark_eV": -0.5}, "Pt 5d": {"electrons_per_atom": 9.1, "centre_eV": -3.71, "lower_mark_eV": -5.4, "upper_mark_eV": -1.8}, "Ge 4s": {"electrons_per_atom": 1.5, "centre_eV": -9.16, "lower_mark_eV": -10.6, "upper_mark_eV": -2.5}, "Ge 4p": {"electrons_per_atom": 3.0, "centre_eV": -3.79, "lower_mark_eV": -6.1, "upper_mark_eV": -0.6}}, "states_at_the_fermi_level_per_eV_per_atom": 0.52, "mean_states_per_eV_per_atom_in_ranges_from_the_fermi_level": {"−1.5 to 0 eV": 0.77, "−0.3 to 0 eV": 0.57, "0 to 0.3 eV": 0.6, "0 to 1.5 eV": 0.44}, "shares_at_the_fermi_level_percent": {"Pt 5d": 29, "Ge 4p": 29, "Ni 3d": 17, "Sr 4d": 13, "Ge 4s": 3, "the rest": 10}, "states_at_the_fermi_level_per_eV_per_atom_of_its_element": {"Sr 4d": 0.35, "Ni 3d": 0.9, "Pt 5d": 0.37, "Ge 4s": 0.044, "Ge 4p": 0.49}}, "ground_state": {"method": "r²SCAN", "program": "our DFT code", "energy_above_hull_meV_per_atom": 48, "magnetic_order": "antiferromagnetic"}, "notes_on_the_results": {"notes": ["Within 1.5 eV of the Fermi level the density of states, per eV and atom and averaged over about 0.1 eV, is highest (0.92) at −1.35 eV. Within 1.5 eV of the Fermi level it is lowest (0.33) at the upper end of that range.", "The remaining notes are on the crystal's structure and ground state.", "In its magnetic order, a distortion shifts atoms by up to 0.03 Å, which is averaged out in the structure that is given."]}, "run_times": {"this_property": ["Our DFT code, r²SCAN single point with density of states, 2 runs (20 atoms, 200 k-points, 1,215-point k-mesh for the density of states, spin-polarised): 4.4 to 5.2 min each on 16 vCPUs (AMD EPYC).", "Of these, the runs added for the analysis of the shells (methods run: r²SCAN) used 82 vCPU-minutes.", "Of these, the runs added for the analysis of the Fermi level (methods run: r²SCAN) used 71 vCPU-minutes.", "A calculation may also rest on runs that weren't added for it."]}}